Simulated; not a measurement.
{"formula": "Ba2TaNbO6", "space_group": "Fm-3m", "property": "optical response and colour of a metal", "method": {"name": "r²SCAN", "program": "dft", "known_error": "In our tests on 21 metals, its reflectance near 633 nm missed the measured one by 4 percentage points in the median, but by 19 to 28 in copper, TiN and AuAl₂, and in an earlier test by 38 in VN."}, "notes": ["The spectrum is that of independent particles, without local fields or spin–orbit coupling. The free electrons' damping isn't calculated, but taken as 0.1 eV. The transitions between bands are smeared by 0.1 eV, and their lifetimes, which would smooth peaks and dips, are left out.", "A reflectance is a flat surface's at normal incidence, and the colour is that of its mirror reflection in daylight. They and ε are means over polarisations. The film is free-standing and has that mean ε, and the sunlight is AM1.5G. The sphere is far smaller than the wavelength, and a value for a range is a mean over photon energy. The dip is the lowest clear local minimum from 390 to 750 nm, and its place is only rough.", "These are the figures of the magnetic order that is given, and can change much with that order. The plasma energy and colour can be far off if the moments are false. Its magnetic order, with its orbitals, has less symmetry than the structure, and so adds to any difference between polarisations. Domains, or warmth, would average that part out.", "The lowest plasmon is taken as the first energy at which ε₁ rises through zero with an ε₂ under 2, or under 5 if that zero is sharp. The strongest peak of energy loss can lie far higher.", "The remaining notes are on the crystal's structure and ground state.", "Without a U, r²SCAN can turn an insulating oxide or halide with moments into a metal.", "r²SCAN can give a metal moments that are too large, or that the real one lacks, and can choose the wrong order."], "caution": "The crystal's structure or ground state is in some doubt; see the notes after the results.", "structure": {"cell": {"a": 8.198}, "sites": [["Ba", "8c", 0.25, 0.25, 0.25], ["Ta", "4a", 0, 0, 0], ["Nb", "4b", 0.5, 0.5, 0.5], ["O", "24e", 0.2474, 0, 0]], "relaxed_in": "r²SCAN", "starting_structure": "a calculated one from the Alexandria database"}, "values": {"unscreened_plasma_energy_of_free_electrons_eV": 4.26, "least_unscreened_plasma_energy_over_polarisations_eV": 4.02, "lowest_plasmon_eV": 2.1, "interband_onset_eV": null, "width_of_clear_window_above_plasmon_eV": 0.3, "reflectance_percent": {"450 nm": 4, "550 nm": 3, "633 nm": 40, "650 nm": 49}, "permittivity_at_633_nm": {"ε1": -0.68, "ε2": 0.83}, "dip_in_reflectance": {"wavelength_nm": 540, "reflectance_percent": 2}, "interband_ε2": {"0.5 eV": 14, "0.75 eV": 5.5, "1 eV": 1.8, "1.25 eV": 0.62, "1.5 eV": 0.33, "2 eV": 0.61, "3 eV": 0.39, "5 eV": 1.4}, "plasmonic_quality_−ε1/ε2_at_633_nm": 0.82, "colour_CIELAB": {"L*": 40, "a*": 42, "b*": 22, "C*": 48}, "sunlight_absorbed_by_an_opaque_piece_percent": 44, "daylight_through_a_10_nm_film_percent": 91, "absorption_of_a_small_sphere_in_water_um2_per_um3": {"400 to 700 nm": 14, "700 to 1350 nm": 46}, "mean_interband_ε2_from_800_to_2500_nm": 3.5}, "ground_state": {"method": "r²SCAN", "program": "dft", "energy_above_hull_meV_per_atom": 18, "magnetic_order": "antiferromagnetic", "kind_of_order_is_decided_in_this_method": false}, "notes_on_the_results": {"notes": ["The free electrons' plasma energy is 4.26 eV (4.4 along a, 4.4 along b and 4.0 along c). With the transitions between bands, the lowest plasmon lies at 2.10 eV, where the mean ε₁ rises through zero and ε₂, with the free electrons' part, is 0.77.", "Up to 8 eV, the mean ε₂ of the transitions between bands has local peaks of 1.7 at 2.6 eV and 6.3 at 6.5 eV. It is already over 1 at 0.3 eV, the lowest energy that is looked at, so no onset is given. But it falls under 1 higher up. Counting only energies below 5 eV, it stays there longest from 2.72 eV, and that stretch ends at 4.93 eV. It stays under 1 from the plasmon up to 2.41 eV, which is a clear window of 0.30 eV.", "At 633 nm, depending on the polarisation, the reflectance runs from 39 to 43%, a contrast of 4 points.", "Between 0.5 and 5 eV, a small sphere of it in water absorbs with its most prominent peak at 1.62 eV, where its cross-section for each volume is 237 μm² per μm³ and ε is −3.4 + 0.69i for the polarisation that absorbs most. The sphere's plasmon needs ε₁ near −3.5 and a small ε₂.", "The remaining notes are on the crystal's structure and ground state.", "The magnetic order is undecided, since the lowest states are too close to rank with confidence."]}, "run_times": {"this_property": ["r²SCAN single point with independent-particle optics (20 atoms, 432 k-points, 210 bands, k·p interpolation between the k-points, spin-polarised): 2.1 min on 16 vCPUs (AMD EPYC)."]}}